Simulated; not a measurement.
{"formula": "Ti2FePtSb2", "space_group": "I-42d", "property": "infrared spectrum", "method": {"name": "r²SCAN, from the harmonic vibrations at Γ and the Born charges", "program": "dft", "known_error": "In our tests of r²SCAN on 200 measured infrared and Raman lines of 41 crystals, half of the frequencies were within 1.6% and nine in ten within 7%, soft ones worst, but no intensity was compared with a measurement."}, "notes": ["By symmetry, the optical modes are 2A1 + 4B1, seen in Raman spectra alone; 5B2 + 9E, seen in both Raman and infrared spectra; and 4A2, seen in neither.", "Only a few kinds of bond are examined in naming a mode's motion, so it may also stretch others.", "The lines are at their harmonic, transverse frequencies. Stability away from Γ wasn't calculated. Intensities are areas, averaged over directions and for a mole of the formula as it's written. A relative one has the largest as 100, and is null where symmetry forbids the line. Brackets give the direction of the field that is absorbed. Only the main shares of the kinetic energy are given.", "The values leave out spin–orbit coupling."], "caution": "The crystal's structure or ground state is in some doubt; see the notes after the results.", "values": {"infrared_active_lines": 14, "strongest_line_cm-1": 282, "its_intensity_km_per_mol": 1460, "total_intensity_km_per_mol": 4521, "highest_polar_longitudinal_frequency_cm-1": 326, "lines": [{"frequency_cm-1": 100, "symmetry": "E (⊥ c)", "relative_intensity": 0, "raman_active": true, "kinetic_energy": "Pt 50%, Sb 39%"}, {"frequency_cm-1": 105, "symmetry": "B2 (∥ c)", "relative_intensity": 3, "raman_active": true, "kinetic_energy": "Sb 57%, Pt 19%"}, {"frequency_cm-1": 106, "symmetry": "B1", "relative_intensity": null, "raman_active": true, "kinetic_energy": "Pt 54%, Sb 37%"}, {"frequency_cm-1": 121, "symmetry": "A2", "relative_intensity": null, "raman_active": false, "kinetic_energy": "Sb 71%, Ti 29%"}, {"frequency_cm-1": 132, "symmetry": "A1", "relative_intensity": null, "raman_active": true, "kinetic_energy": "Sb 77%, Ti 23%"}, {"frequency_cm-1": 132, "symmetry": "E (⊥ c)", "relative_intensity": 2, "raman_active": true, "kinetic_energy": "Sb 59%, Pt 27%"}, {"frequency_cm-1": 137, "symmetry": "A2", "relative_intensity": null, "raman_active": false, "kinetic_energy": "Sb 79%, Ti 21%", "motion": "stretches Pt–Sb"}, {"frequency_cm-1": 152, "symmetry": "E (⊥ c)", "relative_intensity": 0, "raman_active": true, "kinetic_energy": "Pt 55%, Sb 27%", "motion": "stretches Pt–Sb"}, {"frequency_cm-1": 155, "symmetry": "B1", "relative_intensity": null, "raman_active": true, "kinetic_energy": "Pt 42%, Sb 38%, Ti 20%", "motion": "stretches Pt–Sb"}, {"frequency_cm-1": 157, "symmetry": "B2 (∥ c)", "relative_intensity": 15, "raman_active": true, "kinetic_energy": "Pt 43%, Ti 29%, Sb 27%", "motion": "stretches Pt–Sb"}, {"frequency_cm-1": 185, "symmetry": "E (⊥ c)", "relative_intensity": 14, "raman_active": true, "kinetic_energy": "Sb 63%, Pt 30%", "motion": "stretches Pt–Sb"}, {"frequency_cm-1": 201, "symmetry": "E (⊥ c)", "relative_intensity": 53, "raman_active": true, "kinetic_energy": "Ti 66%, Fe 17%, Sb 16%"}, {"frequency_cm-1": 220, "symmetry": "B2 (∥ c)", "relative_intensity": 5, "raman_active": true, "kinetic_energy": "Ti 62%, Sb 37%"}, {"frequency_cm-1": 228, "symmetry": "E (⊥ c)", "relative_intensity": 4, "raman_active": true, "kinetic_energy": "Ti 44%, Sb 28%, Fe 28%", "motion": "stretches Fe–Sb"}, {"frequency_cm-1": 243, "symmetry": "B2 (∥ c)", "relative_intensity": 52, "raman_active": true, "kinetic_energy": "Fe 59%, Sb 32%", "motion": "stretches Fe–Sb"}, {"frequency_cm-1": 258, "symmetry": "A2", "relative_intensity": null, "raman_active": false, "kinetic_energy": "Ti 71%, Sb 29%"}, {"frequency_cm-1": 262, "symmetry": "E (⊥ c)", "relative_intensity": 3, "raman_active": true, "kinetic_energy": "Fe 67%, Ti 25%", "motion": "stretches Fe–Sb"}, {"frequency_cm-1": 265, "symmetry": "B1", "relative_intensity": null, "raman_active": true, "kinetic_energy": "Ti 50%, Fe 41%"}, {"frequency_cm-1": 267, "symmetry": "B2 (∥ c)", "relative_intensity": 29, "raman_active": true, "kinetic_energy": "Ti 74%, Fe 16%"}, {"frequency_cm-1": 268, "symmetry": "E (⊥ c)", "relative_intensity": 29, "raman_active": true, "kinetic_energy": "Ti 68%, Sb 17%"}, {"frequency_cm-1": 273, "symmetry": "B1", "relative_intensity": null, "raman_active": true, "kinetic_energy": "Fe 54%, Ti 27%, Sb 20%", "motion": "stretches Fe–Sb"}, {"frequency_cm-1": 282, "symmetry": "E (⊥ c)", "relative_intensity": 100, "raman_active": true, "kinetic_energy": "Ti 52%, Fe 44%", "motion": "stretches Fe–Sb"}, {"frequency_cm-1": 289, "symmetry": "A2", "relative_intensity": null, "raman_active": false, "kinetic_energy": "Ti 79%, Sb 21%"}, {"frequency_cm-1": 289, "symmetry": "A1", "relative_intensity": null, "raman_active": true, "kinetic_energy": "Ti 77%, Sb 23%"}]}, "structure": {"cell": {"a": 6.056, "c": 11.966}, "sites": [["Ti", "8d", 0.2374, 0.25, 0.125], ["Fe", "4a", 0, 0, 0], ["Pt", "4b", 0, 0, 0.5], ["Sb", "8d", 0.769, 0.25, 0.125]], "relaxed_in": "r²SCAN", "starting_structure": "a calculated one from the Open Quantum Materials Database"}, "ground_state": {"method": "r²SCAN", "program": "dft", "energy_above_hull_meV_per_atom": 0, "magnetic_order": "none"}, "notes_on_the_results": {"notes": ["The Born charges, as means over directions and each element's atoms, are 3.22 for Ti, −7.13 for Fe, −4.06 for Pt and 2.38 for Sb. A line's dipole needn't follow from the mean Born charges, since their principal values run from 2.38 to 4.11 for Ti.", "The remaining notes are on the crystal's structure and ground state.", "Without spin–orbit coupling, a narrow gap in r²SCAN of a compound of Sb, Te, Hg or Tl can be too wide as well as too narrow."]}, "run_times": {"this_property": ["r²SCAN DFPT Γ-point phonons, permittivity and Born charges with their ground state (12 atoms, 5×5×5 k-mesh, further k-points of its own for the field's response): 55 s on 16 vCPUs (AMD EPYC)."]}}